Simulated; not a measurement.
{"formula": "Mg2AlTi3S8", "space_group": "R-3m", "property": "relaxed structure and formation energy", "method": {"name": "r²SCAN", "program": "dft", "known_error": "On compounds other than oxides and halides in our tests, it missed measured formation enthalpies by 0.06 eV per atom and volumes by 1.6% on average. Its competing phases and elements may have used any of our builds. Put on one zero, their energies agreed within 0.13 meV per atom in nine of ten, but about one magnetic run in fifty ended in another state."}, "notes": ["A learned potential took the relaxation's first steps, and DFT finished it. No distortion of lower symmetry was looked for, except any that an order of spins or orbitals brings, so the crystal may be unstable against one.", "The hull is built from a list of measured and predicted phases of these elements, in the same method. Most of those were relaxed by a learned potential and then loosely by DFT, which in a few left the potential's cell as it was.", "In our tests the cohesive energies of 22 transition metals missed by 0.4 eV per atom on average, and a compound carries its elements' errors in proportion.", "A label such as S1 counts that element's sites, in the structure's order.", "Our list of phases has no other structure of this formula, so none was compared.", "The relaxed crystal is itself among the listed phases, one from the Materials Project.", "Without a U, r²SCAN can turn an insulating sulfide or selenide with moments into a metal, as r²SCAN did GaV₄S₈ in our tests, though most such metals had no gap in HSE06 either.", "r²SCAN can give a metal moments that are too large, or that the real one lacks, and can choose the wrong order."], "caution": "Some of these results are doubtful; see the notes after them.", "values": {"formation_energy_eV_per_atom": -1.519, "energy_above_hull_meV_per_atom": 69, "cohesive_energy_eV_per_atom": 4.71, "band_gap_eV": 0.0, "states_at_fermi_level_per_eV_per_atom": 0.22, "unenhanced_sommerfeld_coefficient_mJ_per_K2_per_mol_of_atoms": 0.52, "density_g_per_cm3": 2.86, "volume_Å3_per_atom": 19.71, "magnetic_order": "ferromagnetic", "kind_of_order_is_decided_in_this_method": false, "net_moment_μB_per_formula_unit": 3.0, "dimensions_of_bonding": 3, "is_polar": false, "nearest_neighbours_Å": {"Mg–S": 2.42, "Al–S": 2.44, "Ti–S": 2.49}, "neighbours": {"Mg": "4 S (3 at 2.42 and 1 at 2.43 Å) [MgS₄ tetrahedron]", "Al": "6 S at 2.44 Å [AlS₆ octahedron, angles 85 to 95°]", "Ti": "6 S (2 at 2.49 and 4 at 2.50 Å) [TiS₆ octahedron, angles 82 to 98°]", "S1": "1 Mg at 2.43 Å and 3 Ti at 2.49 Å", "S2": "1 Mg at 2.42 Å, 1 Al at 2.44 Å and 2 Ti at 2.50 Å"}, "shortest_distances_of_other_pairs_Å": {"Ti–Ti": 3.63, "Al–Ti": 3.68}, "lowest_mixture_of_other_formulas": [{"formula": "Ti2S3", "space_group": "Cc", "share_of_atoms": 0.536, "formation_energy_eV_per_atom": -1.641, "structure_is_by_analogy": true}, {"formula": "MgAl2S4", "space_group": "Pnma", "share_of_atoms": 0.25, "formation_energy_eV_per_atom": -1.401, "structure_is_from": "the Materials Project"}, {"formula": "MgS", "space_group": "Fm-3m", "share_of_atoms": 0.214, "formation_energy_eV_per_atom": -1.677, "structure_is_from": "the Materials Project"}], "energy_above_that_mixture_meV_per_atom": 69}, "structure": {"cell": {"a": 7.262, "c": 18.126}, "sites": [["Mg", "6c", 0, 0, 0.3749], ["Al", "3a", 0, 0, 0], ["Ti", "9d", 0.5, 0, 0.5], ["S", "6c", 0, 0, 0.241], ["S", "18h", 0.1513, 0.8487, 0.084]], "relaxed_in": "r²SCAN", "before_relaxation": {"source": "a calculated one from the Alexandria database", "space_group": "R-3m", "cell": {"a": 7.214, "c": 18.362}, "sites": [["Mg", "6c", 0, 0, 0.3732], ["Al", "3a", 0, 0, 0], ["Ti", "9d", 0.5, 0, 0.5], ["S", "6c", 0, 0, 0.2406], ["S", "18h", 0.1512, 0.8488, 0.0847]]}}, "notes_on_the_results": {"notes": ["The states at the Fermi level are averaged over about 0.1 eV. Its bands overlap so little that this average may be what gives it most of them, so they and the Sommerfeld coefficient are only rough.", "Through its 4 S, Mg shares corners with 3 Al and 9 Ti. Through its 6 S, Al shares edges with 6 Ti, and corners with 6 Mg. Through its 6 S, Ti shares edges with 2 Al and 4 Ti, and corners with 6 Mg.", "The formation energy is relative to hcp Mg, fcc Al, ω-Ti (lower in r²SCAN than its usual form) and orthorhombic S₈.", "The magnetic order is undecided, since an order that lay near or below parallel spins in rougher runs has no final run on this structure.", "A distortion to a lower symmetry strains the crystal by up to 0.5% and shifts atoms by up to 0.02 Å, which is averaged out in the structure that is given.", "Any gap is under 0.05 eV, as the valence and conduction bands touch or nearly do."]}, "run_times": {"relaxation_and_ground_state": ["The learned potential PET-MAD, first guess at the structure, which DFT may not use (14 atoms): 14 s on 4 vCPUs (AMD EPYC).", "r²SCAN single point, 4 runs (14 atoms): from 9 s (5×5×5 k-mesh, light settings) to 23 s (5×5×5 k-mesh, spin-polarised, light settings) on 4 vCPUs (AMD EPYC), summing to 63 s.", "r²SCAN single point, 13 runs (spin-polarised): from 13 s (14 atoms, 5×5×5 k-mesh, light settings) to 71 s (28 atoms, 200 k-points) on 16 vCPUs (AMD EPYC), summing to 6.3 min.", "r²SCAN relaxation, 6 runs (spin-polarised): from 25 s (14 atoms, 162 k-points, 6 steps) to 3.9 min (28 atoms, 75 k-points, 7 steps) on 16 vCPUs (AMD EPYC), summing to 13 min.", "r²SCAN single point (28 atoms, 64 k-points, spin-polarised, light settings): 16 s on 16 vCPUs (AMD EPYC).", "r²SCAN single point with band energies, 3 runs (14 atoms, 7×7×7 k-mesh, spin-polarised): from 28 s (bands at 15 k-points) to 68 s (bands at 240 k-points) on 16 vCPUs (AMD EPYC), summing to 2.5 min.", "Together these used 6.1 vCPU-hours."]}}